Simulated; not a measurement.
{"formula": "La2GaGe3", "space_group": "Pmm2", "property": "electric field gradients and quadrupole couplings", "method": {"name": "r²SCAN", "program": "dft", "known_error": "In our tests on 74 crystals, 83 quadrupole couplings of various elements lay typically 10% from the measured ones, and within 25% four times in five, though small ones can be far off."}, "notes": ["The gradients are for atoms at rest. Vzz is the tensor's principal value of largest size. A coupling is the size of eQVzz/h, for the isotope's tabulated quadrupole moment Q (Stone, IAEA, INDC(NDS)-0833, 2021). A site's number counts its element's sites in the structure's order."], "caution": "Some of these results are doubtful; see the notes after them.", "structure": {"cell": {"a": 4.344, "b": 4.279, "c": 7.69}, "sites": [["La", "1a", 0, 0, 0], ["La", "1b", 0, 0.5, 0.4912], ["Ga", "1c", 0.5, 0, 0.6623], ["Ge", "1c", 0.5, 0, 0.3381], ["Ge", "1d", 0.5, 0.5, 0.163], ["Ge", "1d", 0.5, 0.5, 0.8255]], "relaxed_in": "r²SCAN", "starting_structure": "a calculated one from the Alexandria database"}, "values": {"sites": {"La1": {"Vzz_1e21_V_per_m2": 2.15, "asymmetry": 0.9, "isotope": "139La", "quadrupole_coupling_size_MHz": 10.7, "highest_NQR_line_MHz": 2.09}, "La2": {"Vzz_1e21_V_per_m2": 2.42, "asymmetry": 0.77, "isotope": "139La", "quadrupole_coupling_size_MHz": 12.0, "highest_NQR_line_MHz": 2.42}, "Ga": {"Vzz_1e21_V_per_m2": 2.69, "asymmetry": 0.74, "Vzz_axis": "along c (towards a neighbouring Ge)", "isotope": "69Ga", "quadrupole_coupling_size_MHz": 11.1, "highest_NQR_line_MHz": 6.05}, "Ge1": {"Vzz_1e21_V_per_m2": -8.34, "asymmetry": 0.04, "isotope": "73Ge", "quadrupole_coupling_size_MHz": 39.5, "highest_NQR_line_MHz": 6.59}, "Ge2": {"Vzz_1e21_V_per_m2": -11.1, "asymmetry": 0.06, "isotope": "73Ge", "quadrupole_coupling_size_MHz": 52.6, "highest_NQR_line_MHz": 8.76}, "Ge3": {"Vzz_1e21_V_per_m2": -8.16, "asymmetry": 0.72, "isotope": "73Ge", "quadrupole_coupling_size_MHz": 38.7, "highest_NQR_line_MHz": 6.17}}}, "ground_state": {"method": "r²SCAN", "program": "dft", "energy_above_hull_meV_per_atom": 56, "magnetic_order": "none"}, "notes_on_the_results": {"notes": ["By Löwdin's projections, Ga's p orbital along the axis of Vzz holds 0.68 electrons, and the two across it 0.78 each on average. These counts move charge from anions to cations, so they compare only between sites with like neighbours, and to about 0.03 electron. In our tests an imbalance of under 0.2 electron followed the gradient poorly.", "At La1, La2, Ge1, Ge2 and Ge3, a coarser mesh of k-points may change the gradient by up to a quarter, or by 0.04 × 10²¹ V/m² where it is small.", "Where the asymmetry is near 1, Vzz's sign and axis say little."]}, "run_times": {"this_property": ["r²SCAN single point with electric field gradients (6 atoms, 2,744 k-points): 31 s on 16 vCPUs (AMD EPYC).", "r²SCAN single point with electric field gradients (6 atoms, 1,320 k-points): 64 s on 4 vCPUs (AMD EPYC).", "r²SCAN single point (6 atoms, 630 k-points): 45 s on 4 vCPUs (AMD EPYC).", "Together these used 16 vCPU-minutes."]}}